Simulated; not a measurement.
{"formula": "Rb5AuBr4", "space_group": "I4/mmm", "property": "electric field gradients and quadrupole couplings", "method": {"name": "r²SCAN+rVV10", "program": "dft", "known_error": "These runs use's own PAW data, which differ from the ground state's."}, "notes": ["The gradients are for atoms at rest. Vzz is the tensor's principal value of largest size. A coupling is the size of eQVzz/h, for the isotope's tabulated quadrupole moment Q (Stone, IAEA, INDC(NDS)-0833, 2021). A site's number counts its element's sites in the structure's order.", "Spin–orbit coupling is left out, which can move the gradients at and beside Au. In our tests it moved some heavy elements' by next to nothing, and Bi's in Bi₂Se₃ by over half.", "The remaining notes are on the crystal's structure and ground state.", "In our tests on compounds of Rh, Ir, Pd, Pt or Au with oxygen or a halogen, the gap in r²SCAN+rVV10 was typically 30 to 50% narrower than HSE06's, which may itself be too wide."], "values": {"sites": {"Rb1": {"Vzz_1e21_V_per_m2": -1.34, "asymmetry": 0.0, "isotope": "87Rb", "quadrupole_coupling_size_MHz": 4.32, "highest_NQR_line_MHz": 2.16}, "Rb2": {"Vzz_1e21_V_per_m2": 0.0}, "Rb3": {"Vzz_1e21_V_per_m2": 0.71, "asymmetry": 0.0, "isotope": "87Rb", "quadrupole_coupling_size_MHz": 2.29, "highest_NQR_line_MHz": 1.15}, "Au": {"Vzz_1e21_V_per_m2": 0.03, "asymmetry": 0.0, "Vzz_axis": "along c (towards a neighbouring Rb)", "isotope": "197Au", "quadrupole_coupling_size_MHz": 0.396, "highest_NQR_line_MHz": 0.198}, "Br1": {"Vzz_1e21_V_per_m2": 0.111, "asymmetry": 0.0, "isotope": "79Br", "quadrupole_coupling_size_MHz": 0.828, "highest_NQR_line_MHz": 0.414}, "Br2": {"Vzz_1e21_V_per_m2": 0.018, "asymmetry": 0.0, "isotope": "79Br", "quadrupole_coupling_size_MHz": 0.137, "highest_NQR_line_MHz": 0.069}}}, "structure": {"cell": {"a": 4.842, "c": 34.247}, "sites": [["Rb", "2a", 0, 0, 0], ["Rb", "4e", 0, 0, 0.1999], ["Rb", "4e", 0, 0, 0.3997], ["Au", "2b", 0, 0, 0.5], ["Br", "4e", 0, 0, 0.0999], ["Br", "4e", 0, 0, 0.2999]], "relaxed_in": "r²SCAN+rVV10", "starting_structure": "a calculated one from the Alexandria database"}, "ground_state": {"method": "r²SCAN+rVV10", "program": "dft", "energy_above_hull_meV_per_atom": 27, "magnetic_order": "none"}, "notes_on_the_results": {"notes": ["By Löwdin's projections in the DFT code, Au's d orbitals hold 9.96 electrons, and dxy + dx²−y² − (dxz + dyz)/2 − dz² is 0.00, with z along the axis of Vzz. These counts move charge from anions to cations, so they compare only between sites with like neighbours, and to about 0.03 electron. A positive imbalance makes Vzz more positive, but uneven p orbitals, which aren't counted, often outweigh it.", "At Rb2, Vzz is under 0.005 in size, and is counted as zero.", "The gradient at Au is less sure than the known error says. Those of linear gold(I) were 11 to 38% too small, and those of square-planar gold(III) up to 1.9 mm/s off, most of all where the measured one is near zero."]}, "run_times": {"this_property": ["r²SCAN+rVV10 single point with electric field gradients (10 atoms, 128 k-points): 25 s on 4 vCPUs (Intel Xeon).", "r²SCAN+rVV10 single point (10 atoms, 128 k-points): 28 s on 4 vCPUs (Intel Xeon).", "Together these used 3.5 vCPU-minutes."]}}